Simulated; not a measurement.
{"series": "The residual resistivity of CuAl (space group C2/m) with defects, about 6 for each 100 of all the crystal's sites", "what_changes": "the defect", "about": "These values are gathered from the members' own records, and the series may have further members that aren't given here. A pair of members is compared in the methods that have both. The methods disagree on it if two put it in opposite orders, each by more than any stated margin, and it's otherwise too close to tell if one is within that margin. Signs are counted likewise. A percentage is null where the mean size is within the margin. Agreement between methods doesn't show that they're right.", "quantities": [{"quantity": "the residual resistivity, in µΩ·cm", "methods_and_checks": ["The Kubo–Greenwood formula on plane-wave DFT in VASP, with our own extrapolation from an added scattering rate η to none, in three random supercells of about 200 sites, with their atoms at rest after relaxations by a learned potential and then PBEsol. The cells' scatter leaves a value unsure by several per cent or more, in all the methods alike, so close members' order is unsure. We didn't calculate whether a crystal would hold so much disorder. We compared about 680 of our results with about 3 defects for each 100 sites, in PBEsol, with the dilute limit by another method and program, which they needn't match exactly. In hosts with ample carriers, about 530 defects with no spin gave a median of 0.99 times that limit, with four fifths between 0.78 and 1.22 times, and all between 0.3 and 2.5. Another 70 weak scatterers, whose limit is under 5 µΩ·cm, gave 0.8 to 2.3 times, and 34 that were run with spin 0.2 to 1.9. In semimetals and other hosts with few carriers, 46 gave 0.1 to 3.3 times. That leaves out the cases that we call unresolved and ten whose guests lay in another place, and no larger amount was compared. The functionals share these errors, so their spread is no bound on them. This method narrowly passed its lab check on crystals. r²SCAN (or PBEsol, for three with moments) was off by a factor of 1.32 on average, where our limit for passing is 1.35, against the measured residual resistivities of 21 crystals with 2 to 26% of vacancies or solutes. It gave 0.6 to 1.3 times the measured value, but 3.5 times for one nitride whose perfect crystal is unstable. It put in the right order all ten pairs that differ only in amount, and whose measured values differ by over 20%. None had interstitials or exchanged atoms, and none was of NiAl, TiN, Ru, Mo, Rh or Ir."], "members": [{"member": "Al on sites of Cu", "note": "In r²SCAN, PBEsol and LDA a higher range of η moves the value by over 20%.", "r²SCAN": 16.5, "PBEsol": 17.1, "LDA": 17.2}, {"member": "Cl on sites of Cu", "note": "In the relaxation up to 16% of a cell's atoms on sites moved by over 0.6 Å, so the lattice has partly rebuilt itself, and the name says only how it began.", "r²SCAN": 106.0, "PBEsol": 98.7, "LDA": 97.1}, {"member": "Cu on sites of Al", "r²SCAN": 16.1, "PBEsol": 14.5, "LDA": 14.4}, {"member": "F on sites of Cu", "note": "In the relaxation up to 13 of a cell's atoms on sites moved by over 0.6 Å, so many of its defects may have changed their form, and the name says only how they began.", "r²SCAN": 68.8, "PBEsol": 65.7, "LDA": 65.3}, {"member": "N on sites of Cu", "note": "In the relaxation up to 12% of a cell's atoms on sites moved by over 0.6 Å, so the lattice has partly rebuilt itself, and the name says only how it began.", "r²SCAN": 103.0, "PBEsol": 96.5, "LDA": 95.6}, {"member": "vacancies on sites of Al", "note": "These vacancies began as plain ones. In our other runs a lone one on some or all of those sites is only metastable, as it's lower once an atom of the other element has moved into it. We didn't calculate that form's resistivity.", "r²SCAN": 42.7, "PBEsol": 39.8, "LDA": 39.6}, {"member": "vacancies on sites of Cu", "note": "In r²SCAN, PBEsol and LDA the cells differ so much that the value is over 15% unsure.", "r²SCAN": 15.1, "PBEsol": 13.7, "LDA": 13.6}], "agreement": {"margin": 2.0, "all methods": {"on_each_member's_sign": {"agree": 7, "disagree": 0}, "on_each_pair's_order": {"agree": 17, "disagree": 0, "too_close_to_tell": 4}}, "PBEsol against r²SCAN": {"on_each_member's_sign": {"agree": 7, "disagree": 0}, "on_each_pair's_order": {"agree": 18, "disagree": 0, "too_close_to_tell": 3}, "mean_difference": -3.17, "mean_absolute_difference_as_percent_of_the_mean_size": 6.4, "mean_absolute_difference_in_changes_between_members_as_percent_of_their_mean_size": 7.1}, "LDA against r²SCAN": {"on_each_member's_sign": {"agree": 7, "disagree": 0}, "on_each_pair's_order": {"agree": 17, "disagree": 0, "too_close_to_tell": 4}, "mean_difference": -3.63, "mean_absolute_difference_as_percent_of_the_mean_size": 7.3, "mean_absolute_difference_in_changes_between_members_as_percent_of_their_mean_size": 8.5}}}]}